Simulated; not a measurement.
{"formula": "Ga4SiO8", "space_group": "C2/m", "property": "Bader charges", "method": {"name": "r²SCAN, with Bader's analysis of the density", "program": "our DFT code", "known_error": "In our tests on over 100 crystals, our DFT code's and VASP's mean charges of an element differed by 0.01 e in the median, and by about 0.3 e at most, in perchlorates, where our DFT code's match a calculation with all the electrons."}, "notes": ["Sites are numbered by element in the order of the structure's list, and are given only where an element's atoms differ by 0.05 e or more.", "A Bader charge is not an oxidation state: in a salt it's usually smaller, and in an alloy it also counts how the atoms share the space.", "Our own script averages the atoms' charges, and gives any maximum of the density on a bond between two like atoms of a non-metal or metalloid to those atoms.", "The remaining notes are on the crystal's structure and ground state.", "The gap in r²SCAN is typically 20 to 30% too narrow, by our tests."], "values": {"mean_charges_e": {"Ga": 1.99, "Si": 3.31, "O": -1.41}, "charges_of_unlike_sites_e": {"Ga1": 2.04, "Ga2": 1.95, "O1": -1.32, "O2": -1.47, "O3": -1.34, "O4": -1.51}, "mean_basin_volumes_Å3": {"Ga": 7.7, "Si": 2.8, "O": 12.8}}, "structure": {"cell": {"a": 12.291, "b": 2.942, "c": 9.311, "beta": 126.2}, "sites": [["Ga", "4i", 0.2435, 0, 0.6434], ["Ga", "4i", 0.461, 0, 0.2774], ["Si", "2a", 0, 0, 0], ["O", "4i", 0.1156, 0, 0.7031], ["O", "4i", 0.1523, 0, 0.2066], ["O", "4i", 0.3544, 0, 0.5367], ["O", "4i", 0.4447, 0, 0.0681]], "relaxed_in": "r²SCAN", "starting_structure": "a calculated one from the Alexandria database"}, "ground_state": {"method": "r²SCAN", "program": "our DFT code", "energy_above_hull_meV_per_atom": 65, "magnetic_order": "none"}, "run_times": {"this_property": ["Our DFT code, r²SCAN single point with Bader charges (13 atoms, 300 k-points): 23 s on 4 vCPUs (AMD EPYC)."]}}